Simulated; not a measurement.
{"formula": "NiPdO3", "space_group": "R-3", "property": "phonon spectrum", "method": {"name": "harmonic phonons by finite displacements in r²SCAN+U", "program": "The DFT code for the forces and phonopy 4.13 for the interpolation, with our own scripts for the force constants and sums", "known_error": "In our tests of r²SCAN on magnetic insulators, mostly with a U, the highest optical frequency at Γ, without any longitudinal shift, was typically 1% from the measured one and at worst 35% (17 crystals), and the entropy, which lacks the spins' part, up to 22% too low (4)."}, "notes": ["The force constants are from frozen waves at 4 distinct wavevectors, on a superlattice that is at least 10 Å across.", "The LO–TO splitting is from Born charges and ε∞ found by perturbation theory with PBEsol+U, on the crystal as relaxed in PBEsol+U, with a U of 6.2 eV on Ni, so the longitudinal modes and the highest frequency are less sure than the rest.", "The optical frequencies at Γ are without the shift of the longitudinal modes.", "The sums over the modes are given whether or not the crystal survives to each temperature, and leave out anharmonicity, thermal expansion and the spins' part.", "An instability between the calculated wavevectors could be missed, as could a weak one to a uniform strain.", "The Debye temperature is that of a Debye spectrum with the same mean frequency, and can lie far from the usual one, which rests on the sound waves.", "The dispersion's lines are in the reciprocal axes of the conventional cell, and run from Γ up to the wave that doubles the primitive cell. A point with * is interpolated, which is least sure for the lowest branches, and can make a real mode imaginary. At ζ = 0 the longitudinal modes have their shift for that direction.", "Wavevectors q are in the reciprocal axes of the conventional cell.", "The remaining notes are on the crystal's structure and ground state.", "In our tests on oxides of divalent Mn or Ni, the gap in r²SCAN with a U was mostly too narrow, by up to 1.8 eV.", "r²SCAN+U can choose the wrong magnetic order, or give one to a crystal that really has none."], "structure": {"cell": {"a": 5.096, "c": 13.755}, "sites": [["Ni", "6c", 0, 0, 0.1434], ["Pd", "6c", 0, 0, 0.3429], ["O", "18f", 0.0071, 0.3076, 0.2507]], "relaxed_in": "r²SCAN+U (U = 2.4 eV on Ni)", "starting_structure": "a guess, made by putting other elements into another crystal's structure, and relaxing or resizing it with learned potentials"}, "values": {"has_imaginary_modes": false, "highest_frequency_cm-1": 643, "optical_frequencies_at_gamma_cm-1": [188, 223, 223, 236, 236, 251, 270, 294, 294, 362, 362, 382, 386, 386, 428, 532, 532, 534, 548, 557, 557, 580, 590, 590, 596, 596, 616], "highest_longitudinal_frequency_at_gamma_cm-1": 634, "frequencies_at_zone_boundary_cm-1": {"q = (0, 0, 3/2)": [106, 106, 163, 163, 172, 202, 204, 256, 256, 263, 297, 297, 367, 367, 386, 386, 387, 412, 522, 531, 531, 560, 560, 565, 579, 579, 598, 598, 607, 643], "q = (0, 1/2, 1)": [121, 139, 174, 176, 185, 198, 201, 204, 221, 241, 272, 309, 360, 369, 380, 405, 411, 416, 522, 525, 539, 541, 567, 567, 583, 590, 590, 606, 606, 615], "q = (1/2, 0, 1/2)": [128, 134, 137, 151, 187, 205, 232, 236, 239, 249, 252, 289, 352, 366, 399, 402, 420, 421, 516, 527, 544, 548, 557, 559, 581, 586, 598, 606, 612, 636]}, "dispersion_cm-1": {"(ζ, 0, 0)": {"ζ = 0": [0, 0, 0, 188, 223, 227, 236, 236, 251, 270, 294, 294, 362, 362, 382, 386, 389, 428, 532, 532, 534, 548, 557, 569, 580, 590, 596, 596, 616, 634], "ζ = 3/4*": [104, 109, 161, 172, 183, 189, 225, 227, 241, 262, 285, 294, 361, 372, 387, 394, 403, 413, 524, 528, 535, 547, 562, 569, 581, 584, 592, 605, 611, 629], "ζ = 3/2": [121, 139, 174, 176, 185, 198, 201, 204, 221, 241, 272, 309, 360, 369, 380, 405, 411, 416, 522, 525, 539, 541, 567, 567, 583, 590, 590, 606, 606, 615]}, "(ζ, ζ, 0)": {"ζ = 0": [0, 0, 0, 188, 223, 227, 236, 236, 251, 270, 294, 294, 362, 362, 382, 386, 389, 428, 532, 532, 534, 548, 557, 569, 580, 590, 596, 596, 616, 634], "ζ = 1/3*": [139, 143, 151, 158, 178, 192, 212, 220, 246, 258, 263, 278, 353, 374, 390, 407, 416, 420, 510, 534, 539, 542, 555, 560, 585, 587, 595, 603, 614, 629], "ζ = 1/2": [121, 139, 174, 176, 185, 198, 201, 204, 221, 241, 272, 309, 360, 369, 380, 405, 411, 416, 522, 525, 539, 541, 567, 567, 583, 590, 590, 606, 606, 615]}, "(0, 0, ζ)": {"ζ = 0": [0, 0, 0, 188, 223, 223, 236, 236, 251, 294, 294, 296, 362, 362, 382, 386, 386, 428, 532, 532, 534, 557, 557, 564, 590, 590, 596, 596, 612, 616], "ζ = 3/4*": [65, 65, 109, 189, 194, 194, 238, 249, 249, 282, 297, 297, 365, 365, 383, 385, 385, 421, 528, 531, 531, 558, 558, 563, 583, 583, 599, 599, 607, 634], "ζ = 3/2": [106, 106, 163, 163, 172, 202, 204, 256, 256, 263, 297, 297, 367, 367, 386, 386, 387, 412, 522, 531, 531, 560, 560, 565, 579, 579, 598, 598, 607, 643]}}, "density_of_states": {"bin_width_cm-1": 40, "percent_of_modes": [0, 1, 3, 6, 9, 9, 7, 4, 3, 9, 8, 0, 2, 14, 14, 10, 0]}, "mean_frequency_cm-1": 388, "mean_frequency_by_element_cm-1": {"Ni": 224, "Pd": 268, "O": 482}, "debye_temperature_of_the_mean_frequency_K": 744, "widest_gap_cm-1": 82, "branch_groups": [{"branches": 12, "range_cm-1": [0, 309], "kinetic_energy_percent": {"Ni": 46, "Pd": 39, "O": 15}}, {"branches": 6, "range_cm-1": [351, 428], "kinetic_energy_percent": {"O": 86}}, {"branches": 6, "range_cm-1": [510, 572], "kinetic_energy_percent": {"O": 92}}, {"branches": 6, "range_cm-1": [578, 643], "kinetic_energy_percent": {"O": 92}}], "zero_point_energy_meV_per_atom": 72.2, "vibrational_free_energy_meV_per_atom": {"50 K": 72, "100 K": 71, "200 K": 65, "298 K": 52, "600 K": -24, "1000 K": -179}, "vibrational_entropy_J_per_K_mol_atoms": {"50 K": 0.6, "100 K": 3.0, "200 K": 9.7, "298 K": 16.2, "600 K": 30.9, "1000 K": 43.0}, "isochoric_heat_capacity_J_per_K_mol_atoms": {"50 K": 1.6, "100 K": 6.0, "200 K": 13.9, "298 K": 18.4, "600 K": 23.0, "1000 K": 24.2}, "isochoric_specific_heat_at_298_K_J_per_g_K": 0.432, "mean_on_site_force_constant_N_per_m": {"Ni": 197, "Pd": 586, "O": 235}, "rms_displacement_along_one_axis_at_298_K_Å": {"Ni": 0.063, "Pd": 0.05, "O": 0.068}, "rms_displacement_along_one_axis_at_0_K_Å": {"Ni": 0.038, "Pd": 0.028, "O": 0.05}, "rms_displacement_by_axis_at_298_K_Å": {"Ni": {"c": 0.065, "perpendicular to c": 0.062}, "Pd": {"c": 0.053, "perpendicular to c": 0.049}, "O": {"c": 0.071, "perpendicular to c": 0.066}}}, "ground_state": {"method": "r²SCAN+U", "program": "dft", "energy_above_hull_meV_per_atom": 0, "magnetic_order": "antiferromagnetic"}, "notes_on_the_results": {"notes": ["The zone's boundary is listed only where a wave doubles the cell. The softest mode there has 71% of its kinetic energy on Pd and 21% on O, and moves the atoms mostly perpendicular to c. Pd moves furthest.", "The forces are those of its calculated antiferromagnetic order at 0 K."]}, "run_times": {"this_property": ["r²SCAN+U single point (10 atoms, 6×6×6 k-mesh, spin-polarised): 27 s on 4 vCPUs (AMD EPYC).", "r²SCAN+U single point, 47 runs (spin-polarised): from 15 s (10 atoms, 6×6×6 k-mesh) to 40 s (20 atoms, 108 k-points) on 16 vCPUs (AMD EPYC), summing to 21 min.", "PBEsol+U single point, 2 runs (10 atoms, spin-polarised): 9 s (98 k-points) and 28 s (432 k-points) on 4 vCPUs (AMD EPYC).", "PBEsol+U relaxation (10 atoms, 98 k-points, spin-polarised, 5 steps): 14 s on 4 vCPUs (AMD EPYC).", "PBEsol+U single point with band energies (10 atoms, 432 k-points, bands at 92 k-points, spin-polarised): 12 s on 16 vCPUs (AMD EPYC).", "PBEsol+U single point with band energies, 2 runs (10 atoms, 432 k-points, spin-polarised): 28 s (bands at 30 k-points) and 33 s (bands at 68 k-points) on 4 vCPUs (AMD EPYC).", "PBEsol+U DFPT permittivity and Born charges with their ground state (10 atoms, 162 k-points, further k-points of its own for the field's response, spin-polarised): 24 s on 16 vCPUs (AMD EPYC).", "phonopy, phonon spectrum and thermal properties from given force constants (10 atoms): 6 s on 4 vCPUs (AMD EPYC).", "phonopy, phonon density of states from given force constants (10 atoms): 4 s on 4 vCPUs (AMD EPYC).", "phonopy, phonon dispersion from given force constants (10 atoms): 2 s on 4 vCPUs (AMD EPYC).", "Together these used 5.8 vCPU-hours."]}}